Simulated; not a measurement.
{"formula": "Ba3Sc2O5S", "space_group": "P4/mmm", "property": "Seebeck coefficient against doping and temperature", "of": {"carriers": "holes"}, "method": {"name": "Boltzmann equation at a constant relaxation time, on HSE06's bands with spin–orbit coupling, as our own script fitted them to its levels and r²SCAN's", "program": "The DFT code and BoltzTraP2 26.3.1", "known_error": "In our only tests with gaps over 1 eV in r²SCAN, on three oxides and TiCoSb, whose gaps reach 2.2 eV, it fell short of all 14 measured coefficients, typically by a third. Our checks add no k-points between the lines that a note describes, so a value can occasionally be off by several times what they show, above all where many bands cross near an edge, as in a supercell."}, "notes": ["Each mass is that of one parabolic band with as many holes and the same conductivity or Seebeck coefficient.", "While one sign of carrier conducts, the coefficient depends on how the relaxation time changes with energy, and not on its length. The second set of values has scattering in proportion to the density of states, which in doped crystals missed measurements by more, nearly always falling short, and sometimes had the wrong sign.", "Doping only moves the Fermi level in the static crystal's bands, which is crude at 10²¹ per cm³. Phonon drag and polarons are left out, and whether the crystal can be so doped or so heated isn't calculated.", "The remaining notes are on the crystal's structure and ground state.", "The gap in r²SCAN is typically 20 to 30% too narrow, by our tests."], "caution": "Some of these results are doubtful; see the notes after them.", "structure": {"cell": {"a": 4.145, "c": 11.433}, "sites": [["Ba", "1a", 0, 0, 0], ["Ba", "2g", 0, 0, 0.3479], ["Sc", "2h", 0.5, 0.5, 0.1733], ["O", "1c", 0.5, 0.5, 0], ["O", "4i", 0, 0.5, 0.1979], ["S", "1d", 0.5, 0.5, 0.5]], "relaxed_in": "r²SCAN", "starting_structure": "a calculated one, made by putting other elements into a structure from the Materials Project or the Crystallography Open Database and relaxing it with the learned potential PET-OMat"}, "values": {"net_doping_per_cm3": [1e+18, 1e+19, 1e+20, 1e+21], "seebeck_coefficient_microvolt_per_K": {"300 K": [568, 371, 186, 75], "600 K": [679, 481, 289, 127], "900 K": [737, 539, 343, 160]}, "seebeck_coefficient_with_scattering_by_density_of_states_microvolt_per_K": {"300 K": [522, 324, 137, 43], "600 K": [614, 416, 224, 83], "900 K": [676, 478, 284, 120]}, "seebeck_coefficient_by_axis_microvolt_per_K": {"a": {"300 K": [569, 372, 186, 75], "600 K": [679, 482, 289, 128], "900 K": [737, 539, 343, 160]}, "c": {"300 K": [null, null, null, null], "600 K": [null, null, null, null], "900 K": [null, null, null, null]}}, "conductivity_over_relaxation_time_1e18_per_ohm_m_s": {"300 K": [0.018, 0.18, 1.7, 14], "600 K": [0.016, 0.16, 1.5, 14], "900 K": [0.014, 0.14, 1.4, 13]}, "conductivity_over_relaxation_time_by_axis_1e18_per_ohm_m_s": {"a": {"300 K": [0.027, 0.27, 2.5, 21], "600 K": [0.023, 0.23, 2.3, 21], "900 K": [0.021, 0.21, 2.1, 20]}, "c": {"300 K": [null, null, null, null], "600 K": [null, null, null, null], "900 K": [null, null, null, null]}}, "fermi_level_below_the_valence_band_top_eV": {"300 K": [-0.11, -0.05, 0.02, 0.16], "600 K": [-0.28, -0.16, -0.03, 0.14], "900 K": [-0.47, -0.29, -0.11, 0.11]}, "conductivity_mass_in_electron_masses": {"300 K": [1.6, 1.6, 1.7, 2.0], "600 K": [1.8, 1.8, 1.9, 2.0], "900 K": [2.0, 2.0, 2.0, 2.1]}, "seebeck_mass_in_electron_masses": {"300 K": [1.8, 1.8, 1.8, 2.6], "600 K": [2.1, 2.1, 2.2, 2.4], "900 K": [2.2, 2.2, 2.2, 2.2]}, "highest_power_factor_over_relaxation_time_1e10_W_per_m_K2_s": {"300 K": 8.1, "600 K": 23, "900 K": 34}, "doping_at_that_power_factor_per_cm3": {"300 K": 9e+20, "600 K": 1e+21, "900 K": 1e+21}, "seebeck_coefficient_at_that_power_factor_microvolt_per_K": {"300 K": 78, "600 K": 130, "900 K": 160}, "with_a_coefficient_of_at_least_100_microvolt_per_K": {"highest_power_factor_over_relaxation_time_1e10_W_per_m_K2_s": {"300 K": 7.3}, "doping_at_that_power_factor_per_cm3": {"300 K": 5e+20}, "seebeck_coefficient_at_that_power_factor_microvolt_per_K": {"300 K": 101}}, "gap_of_these_bands_eV": 3.76}, "ground_state": {"method": "r²SCAN", "program": "dft", "energy_above_hull_meV_per_atom": 0, "magnetic_order": "none"}, "notes_on_the_results": {"notes": ["The bands are r²SCAN's, corrected by a fit to HSE06's own levels at 54 k-points. Near the edges the fit misses a point that is left out of it by about 7 meV, on average.", "The bands have a gap of 3.76 eV, against a gap of 3.13 eV in r²SCAN with spin–orbit coupling.", "Within 0.3 eV of their top, the valence bands have maxima at Γ (one valley) and at Γ (one valley, 0.12 eV lower).", "The sums count the calculated bands' states within 1.2 eV of the band edges, with BoltzTraP2's limit on the Fermi function's argument (fd._FD_XMAX) set to 60. For the second set, our script finds the mean squared velocity at each energy in bins of 0.005 meV, on up to eight randomly shifted k-meshes.", "BoltzTraP2 interpolated the bands from 558 k-points that symmetry leaves distinct, and misses further points near the edges by about 1 meV. The crystal's lattice planes lie up to 11.4 Å apart, so each k-point near a band edge was put on a line of 16 across the zone, at right angles to those planes. As a check, the sums were repeated with lines of half as many, and with a Fourier series that is smoother from one line to the next, each time with other random shifts. That changes the given tables of Seebeck coefficients and conductivities by 1% or less, with a coefficient's size taken as at least 86 μV/K and at most 500. The values along an axis are null wherever it conducts under 2% as well as the best, since the fit's errors of a few meV can exceed the bands' own dispersion along it.", "The values without an axis are for grains of all orientations side by side. It can conduct under 5% as well along c as it does at best, so the coefficient there is of little use.", "The highest power factor is sought among the dopings of 10¹⁷ to 10²¹ per cm³ that give the coefficient the carriers' own sign, and leave the Fermi level within 0.5 eV of the gap. At 900 K it is still rising at one of those limits. At 300 K its coefficient is under 100 μV/K in size, so the carriers' own conduction of heat would leave a poor thermoelectric."]}, "run_times": {"this_property": ["r²SCAN+SOC single point with band energies, 4 runs (11 atoms, 50 k-points): from 7 s (bands at 18 k-points) to 20 s (bands at 93 k-points) on 16 vCPUs, summing to 48 s.", "r²SCAN+SOC single point with band energies, 2 runs (11 atoms, 50 k-points): 17 s (bands at 6 k-points) and 18 s (bands at 9 k-points) on 4 vCPUs (AMD EPYC).", "Gaussian-process model of a hybrid's correction to the bands, 3 runs: 1 to 2 s each on 4 vCPUs (AMD EPYC), summing to 4 s.", "HSE06+SOC single point with band energies, 2 runs (11 atoms, 16 k-points, light settings): 63 s (bands at 20 k-points) and 82 s (bands at 28 k-points) on 16 vCPUs (AMD EPYC).", "r²SCAN+SOC single point with band energies, 3 runs (11 atoms, 50 k-points, bands at 141 k-points): 27 to 66 s each on 16 vCPUs (Intel Xeon), summing to 2.0 min.", "BoltzTraP2, band interpolation and Boltzmann transport, 3 runs (11 atoms, 11 bands): from 29 s (301 irreducible k-points) to 34 s (558 irreducible k-points) on 4 vCPUs (AMD EPYC), summing to 95 s.", "BoltzTraP2, band interpolation and search for valleys (11 atoms, 11 bands, 141 irreducible k-points): 4 s on 4 vCPUs (AMD EPYC).", "Together these used 93 vCPU-minutes."]}}